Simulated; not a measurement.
{"property": "capture of carriers at a defect's level", "host": "monoclinic HfO₂", "formula": "HfO2", "space_group": "P2_1/c", "defect": "Mg on a site of Hf next to Sr on a site of Hf", "symbol": "Mg_Hf–Sr_Hf", "level": "(-1/-2)", "method": "Every value is calculated by DFT, and not measured, in our plane-wave PAW DFT code. Each is under its method's name: the screened hybrid HSE06; DD-r²SCAN, which is r²SCAN with a share of 1/ε∞ = 0.22 of unscreened exact exchange; the middle-range hybrid HISS; or plain r²SCAN, whose gap is too narrow. The cell has 144 sites, on r²SCAN's lattice, with one mean-value k-point and smooth cutoffs centred on 510 eV (HSE06 and HISS) and 540 eV (DD-r²SCAN and r²SCAN). Each charge's start came from a search of many sites, shapes and spins in r²SCAN and HSE06, on an earlier build. HSE06 relaxed those starts. To find two states that a downhill path joins, one charge's structure is then given the other charge and relaxed. Each method relaxed both states at those spins, and followed each along the line through the minima, with closed shells kept unpolarised. Lower electronic states were searched for at both minima's structures, and not at the other points. The points take a looser SCF tolerance than the default, which moved a test's energy by under 0.2 meV. Where the carrier leaves its orbital on the defect, the difference of the two curves is extended as a straight line. Levels have Kumagai and Oba's correction (Phys. Rev. B 89, 195205), and count from that method's own band edges. The ions beyond the cell are added, as a second vibration that a point charge displaces, to the relaxation energies, Huang–Rhys factors, light, barriers and cross-sections. Cross-sections follow Alkauskas, Yan and Van de Walle (Phys. Rev. B 90, 075202), on each method's anharmonic curves. All take HSE06's electron–phonon coupling with the bands within 26 meV of the edge, uncorrected for the cell's charge, and a point charge's Sommerfeld factor at HSE06's harmonic mean mass. That analysis is by our own code. There is no spin–orbit coupling, dispersion term, vibrational entropy or narrowing of the gap by vibrations.", "lab_check": {"result": "This kind missed most of the marks that were set before it was compared with measurements. Only its levels passed. The figures are HSE06's, mostly for Si, Ge and GaN, and no gate oxide or silicon nitride was checked.", "levels": "Passed in HSE06 and DD-r²SCAN, and missed in the other two. 55 of 57 were found, and missed by 0.13 eV on average (10% of the gap), and by up to 0.67. DD-r²SCAN's missed by 0.13, HISS's by 0.18 and r²SCAN's by 0.28. Differences within a host missed by 0.14 eV, which is 90% of their mean size, though those over 0.2 eV had the right sign in 93% of pairs. The only three in oxides (Ga₂O₃ and ZnO) were all about 0.4 eV too shallow (34 to 71% of their depth). HSE06's gaps of GaN and AlN are 8% too narrow, and the other hybrids' 5 to 16% too wide. Oxides' gaps may be further off.", "relaxation_energies": "Missed. 20 were too large by 0.17 eV on average (53% of the measured mean), as an offset and not a factor, and the other hybrids' were larger still. In GaN about 0.07 eV of that comes from how the measured ones are defined. Changes within a host were good to 28%, and those over 0.1 eV had the right sign in 96% of pairs. Ten phonon energies were 37% too low, largely as they leave out the ions beyond the cell.", "light": "Missed. All 16 energies were too low, by 0.45 eV on average (17%; DD-r²SCAN's missed by 12% and HISS's by 11%) and by up to 1.3 in ZnO, though changes over 0.2 eV within a host all had the right sign. Ten widths in GaN were within 11% on average, but their order was unreliable.", "cross_sections": "Missed badly. 30 of 44 got a value. The 16 that release under three times their relaxation energy were off by a median factor of 10, and by up to 10⁵. The other 14 were off by a median factor of about 6,000, and by up to 10¹⁰ or more, nearly all too low, as were all 7 at attractive centres.", "barriers": "Missed. The cross-sections' own had a value for only 11, which missed by 0.02 eV on average, or as much as their size. Of the 16 classical barriers on the curves, 8 were under 0.1 eV, and the rest were 0.12 to 2.3 eV. So a high barrier or a small cross-section here doesn't show that the real capture is slow."}, "known_error": "A random sample, of 69 levels of 25 defects, was repeated in HSE06 in a cell about twice as large, at one k-point. In gaps over 2 eV the levels moved by 0.3% of the gap on average, the relaxation energies by 1.5% of their mean and the barriers by 5% of theirs. In narrower gaps those were 1.3%, 7% and 27%, the last mostly in a few cases. Cross-sections typically moved under twofold, but at worst by over 10⁵ (in Ge). By the later, fuller set of those repeats, about one in nine distances between the minima, and one in seven Huang–Rhys factors, moved by 10% or more. Searching 26 crossings in all coordinates changed their barriers by about 20% of their mean, and lowered 5 by over 0.1 eV. In a small cell, VASP's HSE06 repeated 172 sums of the two relaxation energies to 0.3% of their mean in the wider gaps, and to 0.5% in the narrower. In one more it ended in another electronic state, and was 55% higher. A barrier that rests on an extended curve is rough. Searching 61 defects again, with three times the random moves, found a lower state at 7 of their 183 stable charges (4%).", "definitions": "Q is the mass-weighted distance along the straight line from the higher charge's minimum (x = 0) to the lower's (x = 1). A charge's relaxation energy is its energy at the other's structure above its own minimum. Its phonon energy is from the cell's curvature along Q about that minimum, and its Huang–Rhys factor counts the phonons in its relaxation. A barrier on the curves is the least classical energy at which the two states meet, with the carrier at its band's edge. Tunnelling or a crossing off the line can make a real activation energy far lower, and a repulsive centre's field adds to it. Marcus's is (released − λ)²/4λ, for the mean relaxation energy λ, where the two are within twofold. A capture is inverted if it releases more than the final charge's relaxation energy. Light's energies are vertical ones, between the level and that band's edge. They're given where they lie in the gap and both charges keep the carrier on the defect, and don't show that it glows. A width is at half height, for a Gaussian. It takes one vibration along the line for all those in the cell, and so is narrower than they would give wherever soft and stiff ones both take part. A cross-section is for direct capture by many phonons alone, into one final structure, and is the coefficient over √(3kT/m), with the density-of-states mass. It leaves out capture through excited or hydrogen-like states, other vibrations, Auger capture and light, so a real one can be far larger. The carrier is taken to be in its band, though many oxides trap holes by themselves. A host's atom between the sites, with an empty site beside it, has sometimes just swung aside by about 1 Å, with its bonds whole. A small v is a vacancy.", "notes_with_values_in_HSE06_unless_they_name_another_method": ["In this host HSE06 traps a hole with no defect, about 0.11 eV from its band's edge. So a defect binds one only by as much as its level is deeper than that.", "Some of these results are doubtful; see the notes after them."], "band_gap_eV": {"HSE06": 5.72, "DD-r²SCAN": 6.58, "HISS": 6.58, "r²SCAN": 4.59}, "level_above_valence_band_eV": {"HSE06": 1.67, "DD-r²SCAN": 2.07, "HISS": 2.17, "r²SCAN": 0.88}, "distance_between_the_minima_u½Å": {"HSE06": 2.77, "DD-r²SCAN": 2.76, "HISS": 2.76, "r²SCAN": 2.63}, "longest_move_of_an_atom_Å": {"HSE06": 0.18, "DD-r²SCAN": 0.19, "HISS": 0.19, "r²SCAN": 0.18}, "part_of_each_relaxation_energy_from_ions_beyond_the_cell_eV": 0.28, "states": [{"charge": -1, "net_spin_μB": 1, "structure_in_HSE06": "One O lies between the sites, with 1 O at 1.30 Å, 1 Mg at 2.30 Å, 1 Sr at 2.64 Å and 1 Hf at 2.67 Å. One Mg lies 0.32 Å from a 7-fold site of Hf, with 7 O at 2.05 to 2.30 Å. One Sr lies on a 7-fold site of Hf, with 7 O at 2.25 to 2.64 Å. A 3-fold site of O is empty, 1.64 Å from the O, 2.31 Å from the Mg and 1.83 Å from the Sr.", "relaxation_is_a_rough_one_from_an_extended_curve_in": "r²SCAN", "relaxation_energy_eV": {"HSE06": 1.38, "DD-r²SCAN": 1.45, "HISS": 1.57, "r²SCAN": 0.89}, "phonon_energy_meV": {"HSE06": 36, "DD-r²SCAN": 38, "HISS": 39, "r²SCAN": 33}, "Huang_Rhys_factor": {"HSE06": 33.0, "DD-r²SCAN": 34.0, "HISS": 36.0, "r²SCAN": 22.0}}, {"charge": -2, "net_spin_μB": 0, "structure_in_HSE06": "One O lies between the sites, with 1 O at 1.45 Å, 1 Mg at 2.08 Å, 1 Sr at 2.54 Å and 1 Hf at 2.63 Å. One Mg lies on a 7-fold site of Hf, with 7 O at 2.08 to 2.24 Å. One Sr lies 0.32 Å from a 7-fold site of Hf, with 7 O at 2.28 to 2.57 Å. A 3-fold site of O is empty, 1.56 Å from the O, 2.23 Å from the Mg and 1.77 Å from the Sr.", "relaxation_energy_eV": {"HSE06": 1.53, "DD-r²SCAN": 1.58, "HISS": 1.64, "r²SCAN": 1.36}, "phonon_energy_meV": {"HSE06": 38, "DD-r²SCAN": 38, "HISS": 39, "r²SCAN": 37}, "Huang_Rhys_factor": {"HSE06": 37.0, "DD-r²SCAN": 37.0, "HISS": 38.0, "r²SCAN": 33.0}}], "electron_capture": {"reaction": "Mg_Hf–Sr_Hf(-1) + e⁻ → Mg_Hf–Sr_Hf(-2)", "centre": "repulsive", "energy_released_eV": {"HSE06": 4.05, "DD-r²SCAN": 4.51, "HISS": 4.4, "r²SCAN": 3.71}, "Marcus's_barrier_eV": {"HSE06": 1.16, "DD-r²SCAN": 1.48, "HISS": 1.22, "r²SCAN": 1.48}, "emitted_light_eV": {"HSE06": 2.52, "DD-r²SCAN": 2.93, "HISS": 2.76, "r²SCAN": 2.34}, "its_width_at_0_K_eV": {"HSE06": 0.62, "DD-r²SCAN": 0.63, "HISS": 0.65, "r²SCAN": 0.59}, "absorbed_light_that_frees_the_carrier_eV": {"HSE06": 5.43, "DD-r²SCAN": 5.96, "HISS": 5.97}, "direct_multiphonon_cross_section_at_300_K_cm²": {"HSE06": "under 1e-24", "DD-r²SCAN": "under 1e-24", "HISS": "under 1e-24", "r²SCAN": "under 1e-24"}, "in_HSE06": {"coupling_eV_per_u½Å": 0.0043, "coupling_taken_at": "Mg_Hf–Sr_Hf(-2)", "Sommerfeld_factor_at_300_K": 0.009}}, "hole_capture": {"reaction": "Mg_Hf–Sr_Hf(-2) + h⁺ → Mg_Hf–Sr_Hf(-1)", "centre": "attractive", "energy_released_eV": {"HSE06": 1.67, "DD-r²SCAN": 2.07, "HISS": 2.17, "r²SCAN": 0.88}, "barrier_rests_on_an_extended_curve_in": "HSE06, DD-r²SCAN, HISS and r²SCAN", "barrier_on_the_curves_eV": {"HSE06": 0.02, "DD-r²SCAN": 0.09, "HISS": 0.07, "r²SCAN": 0.0}, "Marcus's_barrier_eV": {"HSE06": 0.01, "DD-r²SCAN": 0.05, "HISS": 0.05, "r²SCAN": 0.01}, "emitted_light_eV": {"HSE06": 0.29, "DD-r²SCAN": 0.62, "HISS": 0.61}, "absorbed_light_that_frees_the_carrier_eV": {"HSE06": 3.2, "DD-r²SCAN": 3.65, "HISS": 3.82, "r²SCAN": 2.24}, "doubts_on_the_cross_section": "An attractive centre often captures much faster through its hydrogen-like states.", "direct_multiphonon_cross_section_at_300_K_cm²": {"HSE06": 4.8e-15, "DD-r²SCAN": 8.7e-16, "HISS": 1.3e-15, "r²SCAN": 8.7e-15}, "its_range_among_the_hybrids_in_decades": 0.7, "in_HSE06": {"coupling_eV_per_u½Å": 0.003, "coupling_taken_at": "Mg_Hf–Sr_Hf(-1)", "Sommerfeld_factor_at_300_K": 30.0, "coefficient_at_300_K_cm³_per_s": 3.1e-08, "cross_section_cm²": {"150 K": 8.7e-15, "450 K": 3.3e-15}, "its_activation_energy_near_300_K_eV": -0.02}}, "agreement_between_methods": {"the_level_lies": {"in the gap's lower half": "HSE06, DD-r²SCAN, HISS and r²SCAN"}, "the_lower_barrier_on_the_curves_is": {"the hole's": "HSE06, DD-r²SCAN, HISS and r²SCAN"}, "the_electron's_capture_is": {"inverted": "HSE06, DD-r²SCAN, HISS and r²SCAN"}, "the_hole's_capture_is": {"inverted": "HSE06, DD-r²SCAN and HISS", "not inverted": "r²SCAN"}, "range_of_λ_among_the_hybrids_as_percent_of_its_mean": 10}, "atoms_in_HSE06": {"orbital_that_takes_the_carrier": "By Löwdin's projections at x = 0.5 and one k-point, which can make like atoms differ, it has 55% on O1 (mostly p) and 30% on O2 (mostly p), and 2% on the half of the atoms that is furthest from the defect.", "bonds_and_near_distances_that_change_most_Å_from_-1_to_-2": ["Hf3–O2 2.479 → 2.240", "O1–Mg1 2.300 → 2.078", "O2–O1 1.305 → 1.454", "O4–Mg1 2.055 → 2.181", "O1–Sr1 2.637 → 2.536", "Hf2–O2 2.238 → 2.141"], "columns": "atom | place at x = 0, in Å from the defect's middle | move to x = 1, in Å | moments at x = 0 and 1, in μB | Bader charges likewise", "nearest_atoms": ["O1 | 0.44 -0.96 -0.40 | -0.06 0.06 0.00 | 0.53 0.00 | -0.36 -0.74", "Mg1 | -1.65 -1.04 0.56 | 0.16 -0.05 -0.07 | 0.01 0.00 | 1.76 1.77", "Sr1 | 1.38 1.45 0.10 | -0.03 -0.06 -0.01 | 0.01 0.00 | 1.60 1.60", "O2 | 0.36 -1.95 0.45 | 0.09 0.00 0.15 | 0.36 0.00 | -0.53 -0.85", "O3 | -2.48 -2.54 1.68 | 0.01 -0.01 -0.01 | 0.00 0.00 | -1.44 -1.44", "O4 | -3.00 0.18 1.49 | 0.04 -0.02 -0.02 | 0.00 0.00 | -1.46 -1.45", "O5 | -2.04 -2.46 -0.97 | -0.01 -0.02 -0.02 | 0.00 0.00 | -1.44 -1.43", "O6 | -0.50 -0.17 2.12 | 0.01 0.01 0.05 | 0.00 0.00 | -1.43 -1.41", "O7 | -2.29 0.15 -1.13 | -0.05 0.00 -0.04 | 0.00 0.00 | -1.46 -1.45", "O8 | 0.33 3.33 0.79 | -0.01 -0.03 0.00 | 0.00 0.00 | -1.35 -1.35", "O9 | 2.33 -0.03 1.59 | 0.04 0.01 0.01 | 0.00 0.00 | -1.40 -1.39", "Hf1 | -1.00 1.28 -2.33 | -0.01 -0.01 0.00 | 0.00 0.00 | 2.71 2.70", "O10 | 0.68 2.27 -2.01 | -0.01 0.01 0.01 | 0.00 0.00 | -1.36 -1.36", "O11 | 2.80 -0.05 -1.23 | 0.04 0.00 -0.01 | 0.01 0.00 | -1.38 -1.38", "Hf2 | 1.64 -3.71 -0.05 | -0.04 0.07 0.04 | 0.00 0.00 | 2.75 2.76", "Hf3 | 1.12 -1.30 2.71 | 0.01 -0.03 -0.07 | 0.01 0.00 | 2.75 2.76", "O12 | 2.50 -2.58 1.64 | 0.14 -0.01 0.03 | 0.02 0.00 | -1.40 -1.41"]}, "curves_in_HSE06": {"columns": "x | Q in u½Å | the cell's energy in eV above its own minimum, of Mg_Hf–Sr_Hf(-1) | of Mg_Hf–Sr_Hf(-2). Brackets mark a point that the curve leaves out, as one charge's electrons are changing their state there or before it, and a dash one that wasn't obtained.", "points": ["-1.44 | -4.00 | 2.590 | 6.940", "-1.06 | -2.93 | 1.398 | 5.064", "-0.70 | -1.93 | 0.603 | 3.505", "-0.34 | -0.95 | 0.145 | 2.230", "0.00 | 0.00 | 0.000 | 1.250", "0.25 | 0.69 | 0.075 | 0.709", "0.50 | 1.39 | 0.295 | 0.318", "0.75 | 2.08 | 0.645 | 0.080", "1.00 | 2.77 | 1.091 | 0.000", "1.33 | 3.69 | (1.461) | 0.145", "1.67 | 4.64 | – | 0.608", "2.01 | 5.58 | – | 1.412", "2.36 | 6.54 | – | 2.615"]}, "host_crystal": {"primitive_cell_Å": ["5.1136 0.0000 -0.0068", "0.0000 5.1816 0.0000", "-0.8647 0.0000 5.2237"], "supercell_matrix": [[-1, 2, -1], [1, 2, 1], [2, -1, -1]], "nearest_image_Å": 12.4, "means_over_directions_in_r²SCAN": {"optical_permittivity": 4.55, "static_permittivity": 17.6, "mean_longitudinal_optical_phonon_meV": 83}, "masses_of_one_band_and_valley_in_HSE06": {"electron": {"density_of_states": 1.6, "harmonic_mean": 1.3}, "hole": {"density_of_states": 3.1, "harmonic_mean": 2.7}}}, "notes_on_the_results": {"notes_with_values_in_HSE06_unless_they_name_another_method": ["Mg_Hf–Sr_Hf(-1) is never the lowest charge (a negative U), by at least 0.11 eV: 0 and -2 are equal at 1.22 eV from the valence band's edge.", "This Mg_Hf–Sr_Hf(-2) lies 0.56 eV above the lowest that was found at that charge, and so is metastable. The level between the two charges' lowest states is at 1.11 eV from the valence band's edge."]}, "run_times": ["HSE06 relaxation and search for lower electronic states in our DFT code, 4 runs (144 atoms): 31 to 63 s each on one H100.", "HSE06 in our DFT code: both charges' relaxations, the points of both curves, and the searches for lower electronic states (144 atoms): 226 s on one H100.", "HSE06 relaxation of the perfect supercell, and band edges in the primitive cell, in our DFT code (144 atoms): 19 s on one H200.", "HSE06 electron–phonon couplings with the band edges in our DFT code (144 atoms): 173 s on one H100.", "DD-r²SCAN in our DFT code: both charges' relaxations, the points of both curves, and the searches for lower electronic states (144 atoms): 296 s on one H100.", "DD-r²SCAN relaxation of the perfect supercell, and band edges in the primitive cell, in our DFT code (144 atoms): 17 s on one H200.", "HISS in our DFT code: both charges' relaxations, the points of both curves, and the searches for lower electronic states (144 atoms): 330 s on one H100.", "HISS relaxation of the perfect supercell, and band edges in the primitive cell, in our DFT code (144 atoms): 49 s on one H200.", "r²SCAN in our DFT code: both charges' relaxations, the points of both curves, and the searches for lower electronic states (144 atoms): 1,406 s on 32 vCPUs (AMD EPYC 9755).", "r²SCAN relaxation of the perfect supercell, and band edges in the primitive cell, in our DFT code (144 atoms): 20 s on 32 vCPUs (AMD EPYC)."]}